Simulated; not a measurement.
{"formula": "Na5Y4Si4O16F", "space_group": "I-4", "property": "Raman spectrum", "method": {"name": "harmonic modes at Γ, from force constants, Born charges and Raman tensors by perturbation theory in r²SCAN, with Placzek's formula for a powder's areas at 532 nm and 300 K, off resonance", "program": "The DFT code, with our own scripts for the modes, their symmetries and their areas", "known_error": "In our tests on 40 insulators, half of 110 measured Raman lines were met within 1.4%, and nine in ten within 7%; the line of largest area was the one that is measured strongest in 8 of 10 crystals (whose spectra we took from memory), and no efficiency was set against a measured one."}, "notes": ["Strongest means of largest area. Widths aren't calculated, and a narrow line may stand taller.", "Only a few kinds of bond are examined in naming a mode's motion, so it may also stretch others.", "Stability away from Γ wasn't calculated.", "The remaining notes are on the crystal's structure and ground state.", "The gap in r²SCAN is typically 20 to 30% too narrow, by our tests."], "structure": {"cell": {"a": 11.556, "c": 5.401}, "sites": [["Na", "2a", 0, 0, 0], ["Na", "8g", 0.0891, 0.3946, 0.489], ["Y", "8g", 0.1154, 0.8177, 0.476], ["Si", "8g", 0.1037, 0.2471, 0.9887], ["O", "8g", 0.0338, 0.2076, 0.741], ["O", "8g", 0.0486, 0.1853, 0.2316], ["O", "8g", 0.1093, 0.3873, 0.0183], ["O", "8g", 0.2036, 0.7638, 0.0667], ["F", "2b", 0, 0, 0.5]], "relaxed_in": "r²SCAN", "starting_structure": "a calculated one from the Materials Project"}, "values": {"lines_allowed_by_symmetry": 65, "strongest_line_cm-1": 856, "strongest_line_percent_of_area": 25, "strongest_line_efficiency_1e-9_per_cm_per_sr": 28, "total_efficiency_1e-9_per_cm_per_sr": 110, "lines": [{"frequency_cm-1": 88, "symmetry": "B", "area_percent_of_strongest": 1, "kinetic_energy_and_motion": "Na 77%"}, {"frequency_cm-1": 102, "symmetry": "E", "area_percent_of_strongest": 14, "kinetic_energy_and_motion": "Y 46%, O 40%"}, {"frequency_cm-1": 103, "symmetry": "B", "area_percent_of_strongest": 1, "kinetic_energy_and_motion": "Na 83%"}, {"frequency_cm-1": 111, "symmetry": "A", "area_percent_of_strongest": 1, "kinetic_energy_and_motion": "O 70%, Na 16%; turns SiO₄ groups"}, {"frequency_cm-1": 114, "symmetry": "E", "area_percent_of_strongest": "<1", "kinetic_energy_and_motion": "Na 89%"}, {"frequency_cm-1": 130, "symmetry": "B", "area_percent_of_strongest": "<1", "kinetic_energy_and_motion": "Y 42%, O 27%, Na 19%"}, {"frequency_cm-1": 136, "symmetry": "A", "area_percent_of_strongest": 1, "kinetic_energy_and_motion": "Y 52%, Na 22%, O 20%"}, {"frequency_cm-1": 141, "symmetry": "E", "area_percent_of_strongest": "<1", "kinetic_energy_and_motion": "Na 54%, Y 20%, O 17%"}, {"frequency_cm-1": 142, "symmetry": "A", "area_percent_of_strongest": "<1", "kinetic_energy_and_motion": "Y 61%, O 23%"}, {"frequency_cm-1": 145, "symmetry": "B", "area_percent_of_strongest": 2, "kinetic_energy_and_motion": "O 66%, F 25%; turns SiO₄ groups"}, {"frequency_cm-1": 158, "symmetry": "A", "area_percent_of_strongest": 4, "kinetic_energy_and_motion": "Na 48%, Y 27%, O 22%"}, {"frequency_cm-1": 164, "symmetry": "E", "area_percent_of_strongest": 2, "kinetic_energy_and_motion": "Na 53%, O 21%, Y 19%"}, {"frequency_cm-1": 168, "symmetry": "B", "area_percent_of_strongest": 4, "kinetic_energy_and_motion": "Na 78%"}, {"frequency_cm-1": 173, "symmetry": "A", "area_percent_of_strongest": "<1", "kinetic_energy_and_motion": "Na 73%, O 20%"}, {"frequency_cm-1": 178, "symmetry": "E", "area_percent_of_strongest": 3, "kinetic_energy_and_motion": "Na 41%, O 34%, Y 16%"}, {"frequency_cm-1": 179, "symmetry": "A", "area_percent_of_strongest": 4, "kinetic_energy_and_motion": "O 68%, Na 18%"}, {"frequency_cm-1": 185, "symmetry": "E", "area_percent_of_strongest": "<1", "kinetic_energy_and_motion": "O 38%, Na 32%, Y 22%"}, {"frequency_cm-1": 187, "symmetry": "B", "area_percent_of_strongest": "<1", "kinetic_energy_and_motion": "O 47%, Y 27%, Na 24%"}, {"frequency_cm-1": 205, "symmetry": "E", "area_percent_of_strongest": 1, "kinetic_energy_and_motion": "Na 44%, O 32%"}, {"frequency_cm-1": 206, "symmetry": "B", "area_percent_of_strongest": 1, "kinetic_energy_and_motion": "O 58%, Y 28%; stretches Y–O"}, {"frequency_cm-1": 206, "symmetry": "A", "area_percent_of_strongest": "<1", "kinetic_energy_and_motion": "Y 70%"}, {"frequency_cm-1": 222, "symmetry": "A", "area_percent_of_strongest": 4, "kinetic_energy_and_motion": "Na 39%, O 34%, Si 16%"}, {"frequency_cm-1": 225, "symmetry": "E", "area_percent_of_strongest": 4, "kinetic_energy_and_motion": "O 50%, Y 23%, Na 21%"}, {"frequency_cm-1": 230, "symmetry": "B", "area_percent_of_strongest": 5, "kinetic_energy_and_motion": "O 39%, Na 28%"}, {"frequency_cm-1": 232, "symmetry": "E", "area_percent_of_strongest": 1, "kinetic_energy_and_motion": "O 48%, Na 27%"}, {"frequency_cm-1": 235, "symmetry": "B", "area_percent_of_strongest": "<1", "kinetic_energy_and_motion": "O 45%, Na 39%"}, {"frequency_cm-1": 241, "symmetry": "A", "area_percent_of_strongest": 3, "kinetic_energy_and_motion": "O 57%, Na 26%"}, {"frequency_cm-1": 250, "symmetry": "A", "area_percent_of_strongest": 9, "kinetic_energy_and_motion": "O 61%, Si 18%; stretches Y–O"}, {"frequency_cm-1": 253, "symmetry": "E", "area_percent_of_strongest": 2, "kinetic_energy_and_motion": "Y 53%, O 28%"}, {"frequency_cm-1": 264, "symmetry": "B", "area_percent_of_strongest": 2, "kinetic_energy_and_motion": "O 40%, Y 33%"}, {"frequency_cm-1": 269, "symmetry": "A", "area_percent_of_strongest": 1, "kinetic_energy_and_motion": "O 62%, Na 21%"}, {"frequency_cm-1": 274, "symmetry": "B", "area_percent_of_strongest": "<1", "kinetic_energy_and_motion": "F 38%, O 28%, Y 26%"}, {"frequency_cm-1": 284, "symmetry": "E", "area_percent_of_strongest": 5, "kinetic_energy_and_motion": "O 64%, Y 20%; stretches Y–O"}, {"frequency_cm-1": 286, "symmetry": "B", "area_percent_of_strongest": 3, "kinetic_energy_and_motion": "O 62%, Y 33%; stretches Y–O"}, {"frequency_cm-1": 303, "symmetry": "E", "area_percent_of_strongest": 41, "kinetic_energy_and_motion": "O 86%; turns SiO₄ groups"}, {"frequency_cm-1": 319, "symmetry": "B", "area_percent_of_strongest": "<1", "kinetic_energy_and_motion": "O 60%, Si 26%; shifts SiO₄ groups"}, {"frequency_cm-1": 320, "symmetry": "A", "area_percent_of_strongest": 23, "kinetic_energy_and_motion": "O 65%, Y 27%; stretches Y–O"}, {"frequency_cm-1": 322, "symmetry": "E", "area_percent_of_strongest": "<1", "kinetic_energy_and_motion": "F 59%, O 25%"}, {"frequency_cm-1": 377, "symmetry": "B", "area_percent_of_strongest": "<1", "kinetic_energy_and_motion": "O 93%; bends SiO₄ groups"}, {"frequency_cm-1": 385, "symmetry": "A", "area_percent_of_strongest": 3, "kinetic_energy_and_motion": "O 96%; bends SiO₄ groups"}, {"frequency_cm-1": 390, "symmetry": "E", "area_percent_of_strongest": 29, "kinetic_energy_and_motion": "O 94%; bends SiO₄ groups"}, {"frequency_cm-1": 413, "symmetry": "B", "area_percent_of_strongest": 17, "kinetic_energy_and_motion": "O 92%; bends SiO₄ groups"}, {"frequency_cm-1": 417, "symmetry": "A", "area_percent_of_strongest": 7, "kinetic_energy_and_motion": "O 97%; bends SiO₄ groups"}, {"frequency_cm-1": 440, "symmetry": "E", "area_percent_of_strongest": "<1", "kinetic_energy_and_motion": "O 86%; bends SiO₄ groups"}, {"frequency_cm-1": 493, "symmetry": "B", "area_percent_of_strongest": 3, "kinetic_energy_and_motion": "O 66%, Si 31%; bends SiO₄ groups"}, {"frequency_cm-1": 496, "symmetry": "A", "area_percent_of_strongest": 1, "kinetic_energy_and_motion": "O 72%, Si 26%; bends SiO₄ groups"}, {"frequency_cm-1": 506, "symmetry": "E", "area_percent_of_strongest": 2, "kinetic_energy_and_motion": "O 70%, Si 29%; bends SiO₄ groups"}, {"frequency_cm-1": 519, "symmetry": "A", "area_percent_of_strongest": 2, "kinetic_energy_and_motion": "O 73%, Si 26%; bends SiO₄ groups"}, {"frequency_cm-1": 523, "symmetry": "B", "area_percent_of_strongest": 4, "kinetic_energy_and_motion": "O 67%, Si 31%; bends SiO₄ groups"}, {"frequency_cm-1": 537, "symmetry": "E", "area_percent_of_strongest": 4, "kinetic_energy_and_motion": "O 73%, Si 24%; bends SiO₄ groups"}, {"frequency_cm-1": 547, "symmetry": "A", "area_percent_of_strongest": 16, "kinetic_energy_and_motion": "O 75%, Si 23%; bends SiO₄ groups"}, {"frequency_cm-1": 567, "symmetry": "E", "area_percent_of_strongest": 1, "kinetic_energy_and_motion": "O 85%; bends SiO₄ groups"}, {"frequency_cm-1": 568, "symmetry": "B", "area_percent_of_strongest": "<1", "kinetic_energy_and_motion": "O 88%; bends SiO₄ groups"}, {"frequency_cm-1": 856, "symmetry": "A", "area_percent_of_strongest": 100, "kinetic_energy_and_motion": "O 89%; stretches Si–O"}, {"frequency_cm-1": 860, "symmetry": "B", "area_percent_of_strongest": 2, "kinetic_energy_and_motion": "O 91%; stretches Si–O"}, {"frequency_cm-1": 867, "symmetry": "E", "area_percent_of_strongest": "<1", "kinetic_energy_and_motion": "O 92%; stretches Si–O"}, {"frequency_cm-1": 901, "symmetry": "E", "area_percent_of_strongest": 10, "kinetic_energy_and_motion": "O 65%, Si 35%; stretches Si–O antisymmetrically"}, {"frequency_cm-1": 908, "symmetry": "A", "area_percent_of_strongest": 10, "kinetic_energy_and_motion": "O 67%, Si 33%; stretches Si–O antisymmetrically"}, {"frequency_cm-1": 910, "symmetry": "B", "area_percent_of_strongest": 3, "kinetic_energy_and_motion": "O 60%, Si 40%; stretches Si–O antisymmetrically"}, {"frequency_cm-1": 924, "symmetry": "A", "area_percent_of_strongest": "<1", "kinetic_energy_and_motion": "O 57%, Si 43%; stretches Si–O antisymmetrically"}, {"frequency_cm-1": 931, "symmetry": "B", "area_percent_of_strongest": 2, "kinetic_energy_and_motion": "O 57%, Si 43%; stretches Si–O antisymmetrically"}, {"frequency_cm-1": 931, "symmetry": "E", "area_percent_of_strongest": 14, "kinetic_energy_and_motion": "O 57%, Si 43%; stretches Si–O antisymmetrically"}, {"frequency_cm-1": 965, "symmetry": "E", "area_percent_of_strongest": 1, "kinetic_energy_and_motion": "O 58%, Si 41%; stretches Si–O antisymmetrically"}, {"frequency_cm-1": 974, "symmetry": "B", "area_percent_of_strongest": 12, "kinetic_energy_and_motion": "O 60%, Si 39%; stretches Si–O antisymmetrically"}, {"frequency_cm-1": 977, "symmetry": "A", "area_percent_of_strongest": 6, "kinetic_energy_and_motion": "O 58%, Si 42%; stretches Si–O antisymmetrically"}], "optical_modes_by_where_symmetry_allows_them": {"Raman": "21A", "Raman and infrared": "22B + 22E"}, "mean_electronic_permittivity": 2.96}, "ground_state": {"method": "r²SCAN", "program": "dft", "energy_above_hull_meV_per_atom": 3, "magnetic_order": "none"}, "notes_on_the_results": {"notes": ["In the vibration at 856 cm⁻¹, with the largest move of an atom taken as 0.1 Å, the first-order changes of length include +0.01 to +0.13 Å for Si–O (1.62 to 1.64 Å long), −0.05 to 0.00 Å for Y–O (2.26 to 2.51 Å long, and changing most at 2.31) and −0.10 to 0.00 Å for Na–O (2.33 to 2.63 Å long, and changing most at 2.34).", "For the three strongest lines, the sites with at least 15% of the kinetic energy are: O4 (48%), O2 (19%) and O3 (15%) in the A line at 856 cm⁻¹; O4 (47%) and O1 (27%) in the E line at 303 cm⁻¹; O2 (32%), O1 (27%) and O3 (21%) in the E line at 390 cm⁻¹. An element's sites are numbered in the structure's order.", "Polar modes are given at their transverse frequencies, with only the Raman area that is scattered within about 15 cm⁻¹ of those. Their longitudinal and oblique waves scatter at other frequencies, up to 1037 cm⁻¹, and are left out of the lines, the total and the shares."]}, "run_times": {"this_property": ["r²SCAN DFPT Γ-point phonons, permittivity and Born charges with their ground state (30 atoms, 24 k-points, further k-points of its own for the field's response): 68 s on 16 vCPUs (AMD EPYC).", "r²SCAN DFPT Raman tensors and χ⁽²⁾ with their ground state (30 atoms, 3×3×3 k-mesh, 4×4×4 k-mesh for the density and further k-points of its own for the field's response): 2.0 min on 16 vCPUs (Intel Xeon).", "Together these used 50 vCPU-minutes."]}}